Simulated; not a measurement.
{"formula": "RbBiCr4O14", "space_group": "P2_1/c", "property": "point defect", "of": {"defect": "Rb on Bi's site"}, "method": {"name": "HSE06 supercell at one k-point, with the atoms held where r²SCAN left them after a search in PBEsol, and corrected for its size", "program": "VASP 6.6.1, with our DFT code for the band gap and the permittivities, and pydefect 0.10.1 for the correction"}, "notes": ["Charges from 0 to −2 were calculated, in a supercell of 160 atoms whose images lie 12.0 Å apart. There, at one mean-value k-point, away from Γ, VASP relaxed ten defect structures with PBEsol, and then, with r²SCAN, the best at each charge that the defect held. A relaxation stops, often at its first step in the second functional, once it is predicted to gain under 4 meV more in the first or 8 meV in the second, and that gain is counted. One that runs out of steps may have up to 50 meV left. The size correction (after Kumagai and Oba) uses a static permittivity of 8 to 22 by axis.", "This Rb has no valence electron left to give once the defect's charge is −2, so at 0 the further holes are on the host's atoms. Only the nearest neighbours are listed, so longer bonds may be left out.", "In such a compound of Bi and Cr, HSE06's gap may be too wide as well as too narrow, and the levels' depths err with it."], "caution": "Some of these results are doubtful; see the notes after them.", "structure": {"cell": {"a": 8.88, "b": 17.04, "c": 8.3, "beta": 91.71}, "sites": [["Rb", "4e", -0.0029, 0.1234, 0.2639], ["Bi", "4e", 0.4913, 0.1245, 0.2911], ["Cr", "4e", 0.2341, 0.0518, 0.6315], ["Cr", "4e", 0.2695, 0.7033, 0.8377], ["Cr", "4e", 0.2846, 0.1845, 0.9159], ["Cr", "4e", 0.2984, 0.5589, 0.5871], ["O", "4e", 0.0566, 0.0476, 0.6387], ["O", "4e", 0.1267, 0.7066, 0.9466], ["O", "4e", 0.126, 0.2217, 0.8736], ["O", "4e", 0.1637, 0.5176, 0.4907], ["O", "4e", 0.2243, 0.6444, 0.6706], ["O", "4e", 0.2794, 0.1, 0.4705], ["O", "4e", 0.3035, 0.5369, 0.1335], ["O", "4e", 0.2933, 0.1607, 0.1086], ["O", "4e", 0.308, 0.7071, 0.2755], ["O", "4e", 0.3096, 0.1007, 0.7994], ["O", "4e", 0.3663, 0.5016, 0.7269], ["O", "4e", 0.4099, 0.6643, 0.9348], ["O", "4e", 0.4172, 0.2449, 0.8711], ["O", "4e", 0.4299, 0.5839, 0.4642]], "relaxed_in": "r²SCAN", "starting_structure": "a measured one from the Crystallography Open Database"}, "values": {"host_band_gap_eV": 3.42, "stable_charges": [0, -2], "further_charges_may_be_stable": true, "transition_levels": [{"charges": "0/-2", "above_valence_band_eV": 1.33, "below_conduction_band_eV": 2.09}]}, "ground_state": {"method": "r²SCAN", "program": "our DFT code", "energy_above_hull_meV_per_atom": 1, "magnetic_order": "none"}, "notes_on_the_results": {"notes": ["VASP then ran HSE06 on three of the defect's structures and on the perfect cell, with the atoms held. Those are the states that were stable in r²SCAN or might become so, and the hybrid hasn't tested any other charge. The valence-band top is the perfect cell's highest level, moved by r²SCAN's step from its k-point to the true top, and the gap of 3.4 eV is HSE06's by our DFT code. These values leave out spin–orbit coupling, which narrows the ground state's gap by 0.06 eV.", "As the Fermi level rises through the gap, the defect's charge goes from 0 to −2. (0/−2) lies 1.33 eV above the valence-band top and 2.09 eV below the conduction-band bottom. It takes more than one electron at once (negative U), and there the charge −1 lies 0.64 eV higher. No positive state was found to be stable in the gap.", "Counting from the valence-band top, the study from r²SCAN's energies, in the same gap, has (0/−2) at 1.23 eV.", "At a charge of −2, it has 8 O at 2.75 to 2.94 Å, where Bi had 8 O at 2.35 to 2.51 Å. At a charge of 0, it has 8 O at 2.69 to 3.14 Å, where Bi had 8 O at 2.35 to 2.51 Å, and lies 0.5 Å off the site, and one O atom has moved 1.3 Å off its site, and two O have formed a bond of 1.44 Å.", "At a charge of 0, HSE06 leaves a force of 1.3 eV/Å, net of any in the perfect cell, on an atom, so that state might gain up to some tenths of an eV by relaxing.", "No run was made at a positive charge, since the search stops where PBEsol shows no level of the defect's own for more holes, so such a state isn't ruled out.", "The remaining notes are on the crystal's structure and ground state.", "Without spin–orbit coupling, a wide gap in r²SCAN of an oxide of Bi is typically within about 10% of the measured edge of absorption."], "on_the_method": {"known_error": "This sort of defect wasn't checked systematically, but donors' levels deeper than 0.1 eV were 0.3 eV from measured ones on average, and anion vacancies' 0.5 eV."}}, "run_times": {"this_property": ["Our DFT code, r²SCAN single point (80 atoms, 8 k-points): 13 s on 16 vCPUs (AMD EPYC).", "Our DFT code, HSE06 single point with band energies (80 atoms, 4 k-points, bands at 3 k-points): 6.7 min on 32 vCPUs (AMD EPYC).", "Our DFT code, r²SCAN single point with band energies (80 atoms, 16 k-points, bands at 4 k-points): 65 s on 16 vCPUs (Intel Xeon).", "Our DFT code, r²SCAN DFPT Γ-point phonons, permittivity and Born charges with their ground state (80 atoms, 18 k-points, further k-points of its own for the field's response): 21 min on 16 vCPUs (AMD EPYC).", "pydefect, finite-size charge corrections, 19 runs: 2 to 9 s each on 4 vCPUs, summing to 69 s.", "Its runs, timed or not, include those on the perfect crystal, and the semilocal search for the defect's structures."]}}